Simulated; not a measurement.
{"formula": "Y2Pd3CuSn4", "space_group": "P-4m2", "property": "electric field gradients and quadrupole couplings", "method": {"name": "r²SCAN", "program": "dft", "known_error": "In our tests on 74 crystals, 83 quadrupole couplings of various elements lay typically 10% from the measured ones, and within 25% four times in five, though small ones can be far off."}, "notes": ["Spin–orbit coupling is left out, which can move the gradients at and beside Sn. In our tests it moved some heavy elements' by next to nothing, and Bi's in Bi₂Se₃ by over half."], "caution": "Some of these results are doubtful; see the notes after them.", "structure": {"cell": {"a": 4.395, "c": 11.033}, "sites": [["Y", "2g", 0, 0.5, 0.2329], ["Pd", "1a", 0, 0, 0], ["Pd", "2g", 0, 0.5, 0.6382], ["Cu", "1b", 0.5, 0.5, 0], ["Sn", "1c", 0.5, 0.5, 0.5], ["Sn", "1d", 0, 0, 0.5], ["Sn", "2g", 0, 0.5, 0.8713]], "relaxed_in": "r²SCAN", "starting_structure": "a guess, made by putting other elements into a known structure and scaling its cell"}, "values": {"sites": null}, "ground_state": {"method": "r²SCAN", "program": "dft", "energy_above_hull_meV_per_atom": 52, "magnetic_order": "none"}, "notes_on_the_results": {"notes": ["The gradients are for atoms at rest. Vzz is the tensor's principal value of largest size, in 10²¹ V/m², and η its asymmetry. C_Q is the size of eQVzz/h, for ⁶³Cu, which has spin 3/2 and Q = −220 mb (Stone, IAEA, INDC(NDS)-0833, 2021). A site's number counts its element's sites in the structure's order. None is given as a value, since a gradient at Cu didn't settle.", "The gradient at Cu didn't settle, since its Vzz of about −0.27 changes by 0.07 on a coarser mesh of k-points.", "Vzz at other sites: Y +3.14, Pd1 −0.73, Pd2 −1.83, Sn1 −10.3, Sn2 −9.73, Sn3 −2.20.", "At another element's site that isn't called unsure, a coarser mesh of k-points may change the gradient by up to a quarter, or by 0.04 × 10²¹ V/m² where it is small."]}, "run_times": {"this_property": ["r²SCAN single point with electric field gradients (10 atoms, 1,960 k-points): 30 s on 16 vCPUs (AMD EPYC).", "r²SCAN single point with electric field gradients (10 atoms, 800 k-points): 53 s on 4 vCPUs (AMD EPYC).", "Together these used 12 vCPU-minutes."]}}